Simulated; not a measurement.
{"material": "amorphous SiO₂/largely crystalline HfO₂ with an oxide layer of 50% Sm and 50% Sr", "family": "dipole layers between amorphous silica and largely crystalline hafnia", "design": {"dopant": "Sm", "codopant": "Sr", "share": 50}, "added_cations_1e14_per_cm2": {"Sm": 3.63, "Sr": 3.63}, "method": "Learned potentials made this structure. NEP89 quenched the two films, and PET-MAD relaxed them, and then, with every mass set to 25 u, melted the middle of the stack at 5000 K, held it at 3200 K for 4.5 ps, cooled it to 1400 K in 9 ps and then to 100 K, and relaxed it. r²SCAN in our DFT code at 500 eV (PAW, Γ point, dipole correction) then relaxed it for up to 12 steps, towards 0.12 eV/Å. Atoms tagged 0 stayed where the potentials put them, and those tagged 2 moved as one body. The undoped stacks' and crystalline oxides' values were calculated beforehand in our DFT code, with the same PAW files. A threshold shift is the vacuum step of a blank, which is the same stack with a layer of HfO₂, less this stack's. The learned potential is poor for open 4f shells, so it melted Y in place of Sm, and only the DFT relaxation tells the two apart. There Sm is trivalent, with its 4f electrons held in the core, so their levels are left out of the gap.", "check_against_measurements": "This method missed its check: for six elements, differences between mean shifts were 0.32 V off, where 0.25 was allowed and predicting no change gives 0.44. That supports a large change's direction, and not its size. The other quantities are unchecked. No measured shift was compared for Sm. Measured with Sr alone, in other stacks: the most negative of five caps of unknown dose (Kirsch et al., Applied Physics Letters, 2008), whose shifts were 0.25 to 0.6 V in size (Sivasubramani et al., VLSI Symposium 2007).", "limits": "There is no silicon channel, gate metal or fixed charge, and the layer was put at the interface by hand. The potentials have no explicit long-range electrostatics. PET-MAD's energies favour large dipoles more than r²SCAN's do, so it probably exaggerates differences between layers. The slab's free faces can set its gap. The melt's height is fixed by an assumed volume for each oxide, which the added thickness mostly repeats.", "note": "This is one small glass. Its step scatters from glass to glass by 0.6 to 1.2 V, depending on the layer, so only the mean of many is a prediction. A state's shares are as our DFT code divides it among the atoms, and another division would give other shares.", "caution": "Some of these results are doubtful; see the notes after them.", "zero_of_the_shifts": "The blank only adds HfO₂ to HfO₂, which should shift nothing, yet its vacuum step lies 0.26 ± 0.05 V from that of the stack with no layer, for an unknown cause. So the zero of these shifts is unsure by about that much, and those from the blank were mostly more negative than the measured ones.", "threshold_shift_of_all_cells_V": {"mean": -0.923, "standard_error": 0.067, "cells": 128, "mean_from_the_stack_with_no_layer": -0.659}, "r2SCAN": {"vacuum_step_hafnia_less_silica_eV": -1.232, "slab_gap_eV": 4.035, "highest_filled_state_shares": {"O": 0.94, "Si": 0.01, "Hf": 0.04, "Sr": 0.0, "Sm": 0.01}, "lowest_empty_state_shares": {"O": 0.4, "Si": 0.0, "Hf": 0.59, "Sr": 0.0, "Sm": 0.0}, "threshold_shift_V": -0.394, "largest_force_left_eV_per_angstrom": 0.113, "dopants": {"Sm": {"effective_coordination_number": 4.78, "oxygen_bond_angstrom": 2.299, "share_of_its_oxygens_on_Si": 0.6, "share_of_its_oxygens_on_Hf": 0.7}, "Sr": {"effective_coordination_number": 5.04, "oxygen_bond_angstrom": 2.504, "share_of_its_oxygens_on_Si": 0.95, "share_of_its_oxygens_on_Hf": 0.37}}, "Si_O_Si_bridges": 37, "oxygens_on_one_Si": 23, "O_O_bonds": 0}, "structure_from_the_learned_potentials": {"cell_angstrom": [10.5, 10.5, 29.0], "elements": "O Si O O O O O O O O O O O Si Si Si O O Si Si O O O O Si Si O Si Si O Si O Si O O O O Si O Si Si O O O Si O O O O O Si O O O O O O O Si O Si O Si O O Si Si Si Si O O O O Hf O O O Hf O O O Hf O O Hf O O Hf Hf O O Hf O O O O Hf O O O O Hf Hf O Hf O Hf Hf O Hf O O O Hf O O Hf O O Hf O O O Hf Hf O Hf O O O O Hf Hf O O Hf O O O O O Hf O O O Sr Sm Sm O Sm Sr O O O O O Sr Sr O Sm O O", "tags": "100110001110111100110010000011100110110001111101011010011110000111001100121121222111221122211111122121222221211212221121221121112212211221112221111111111111111111", "positions_angstrom": [[5.68, 7.126, 9.749], [8.002, 7.991, 5.998], [7.133, 3.147, 7.368], [8.114, 6.381, 9.393], [0.983, 6.025, 10.206], [8.863, 3.274, 5.461], [6.727, 7.056, 5.611], [1.797, 2.548, 8.447], [3.697, 2.18, 13.158], [6.015, 0.983, 13.938], [2.304, 8.313, 9.267], [3.029, 1.208, 6.533], [4.535, 9.119, 15.007], [4.761, 7.426, 11.05], [7.714, 3.897, 13.652], [2.974, 8.625, 15.223], [7.755, 9.486, 5.336], [6.931, 1.698, 5.112], [5.28, 2.292, 13.291], [8.935, 9.135, 15.77], [6.109, 5.636, 7.744], [7.339, 0.576, 7.472], [0.032, 3.505, 10.235], [2.779, 5.827, 8.349], [5.842, 5.8, 6.156], [6.678, 1.872, 8.239], [9.803, 2.257, 7.916], [6.895, 0.259, 5.913], [3.379, 9.544, 9.524], [2.169, 3.951, 11.582], [0.814, 4.686, 11.164], [10.271, 7.116, 8.129], [10.006, 3.238, 6.598], [7.459, 9.842, 15.424], [0.509, 9.234, 11.843], [5.298, 10.439, 5.915], [7.94, 3.71, 11.987], [6.881, 3.238, 10.882], [10.113, 4.796, 7.044], [2.876, 5.554, 6.749], [8.895, 7.682, 8.787], [7.231, 2.136, 9.724], [8.568, 2.73, 14.327], [2.884, 0.424, 10.146], [5.08, 5.28, 16.806], [8.726, 0.074, 11.74], [8.03, 8.326, 7.582], [6.262, 4.525, 10.091], [1.516, 6.285, 6.164], [9.082, 7.892, 14.64], [9.921, 9.989, 10.852], [4.183, 9.732, 8.081], [5.699, 2.417, 11.647], [0.881, 2.665, 5.949], [4.234, 6.1, 6.026], [9.302, 8.827, 9.846], [2.33, 7.776, 13.991], [4.299, 8.993, 10.799], [2.323, 6.718, 9.634], [3.01, 3.944, 6.556], [10.464, 6.344, 6.705], [6.355, 4.455, 5.341], [4.367, 0.51, 7.119], [0.23, 5.356, 12.535], [0.079, 0.79, 9.971], [6.572, 5.904, 9.252], [2.219, 2.569, 6.868], [7.271, 3.165, 5.756], [0.273, 2.232, 9.236], [3.411, 6.528, 10.827], [9.401, 7.14, 5.699], [5.075, 1.674, 8.021], [7.857, 7.279, 20.041], [9.179, 9.997, 23.46], [4.286, 7.281, 20.258], [4.225, 1.441, 15.945], [5.679, 8.534, 22.067], [9.274, 1.038, 19.743], [2.179, 0.756, 21.88], [2.18, 3.282, 22.069], [7.43, 0.791, 23.836], [5.286, 5.5, 19.812], [2.093, 8.684, 18.959], [0.164, 4.582, 20.201], [7.428, 7.415, 22.357], [3.928, 6.041, 23.828], [4.653, 6.398, 17.989], [5.566, 0.136, 16.024], [2.18, 9.999, 23.462], [3.93, 8.849, 23.888], [9.177, 0.751, 21.878], [5.938, 0.344, 19.443], [7.742, 10.002, 19.452], [1.431, 2.393, 15.65], [2.091, 10.006, 15.16], [5.442, 9.526, 17.772], [9.014, 5.531, 19.757], [3.93, 0.791, 23.832], [2.18, 8.532, 22.07], [6.195, 1.478, 17.826], [5.68, 6.008, 21.875], [2.017, 0.162, 19.675], [3.929, 2.166, 22.361], [9.179, 3.277, 22.072], [5.68, 4.75, 23.457], [7.426, 3.601, 23.887], [3.928, 7.417, 22.359], [9.031, 8.549, 18.79], [7.428, 8.849, 23.884], [1.966, 3.762, 19.953], [4.066, 10.092, 19.815], [0.431, 3.598, 23.887], [10.226, 6.928, 18.847], [5.68, 10.0, 23.46], [9.181, 8.528, 22.069], [0.427, 6.039, 23.837], [8.665, 5.991, 16.082], [7.334, 1.944, 20.174], [9.183, 6.001, 21.876], [3.959, 8.341, 18.587], [2.174, 6.005, 21.878], [3.93, 3.6, 23.887], [0.568, 1.931, 20.269], [0.769, 0.627, 16.094], [0.429, 7.412, 22.362], [2.032, 4.454, 18.123], [7.333, 3.147, 18.4], [2.928, 7.859, 16.643], [0.43, 8.848, 23.888], [7.429, 6.042, 23.828], [3.098, 2.06, 19.572], [2.179, 4.749, 23.46], [7.428, 2.164, 22.362], [8.532, 4.824, 17.742], [3.829, 4.454, 20.363], [0.43, 2.163, 22.361], [5.679, 3.283, 22.066], [7.188, 4.552, 19.932], [5.512, 4.112, 17.924], [6.379, 5.862, 16.069], [5.682, 0.757, 21.88], [9.18, 4.748, 23.461], [0.427, 0.789, 23.832], [9.005, 2.082, 18.108], [5.464, 7.183, 12.408], [2.775, 10.301, 12.594], [0.291, 7.427, 13.274], [1.427, 6.431, 17.507], [9.831, 10.329, 14.816], [8.237, 0.74, 13.669], [3.616, 2.712, 10.295], [8.296, 7.842, 16.938], [1.747, 0.78, 17.812], [9.84, 9.646, 17.093], [0.143, 6.022, 15.87], [10.401, 9.877, 19.679], [2.223, 4.053, 14.043], [6.436, 7.565, 14.348], [6.075, 3.62, 13.863], [3.122, 2.686, 17.194], [8.134, 5.35, 14.204], [3.821, 4.697, 15.984]]}, "structure_after_r2SCAN": {"cell_angstrom": [10.5, 10.5, 29.0], "elements": "O Si O O O O O O O O O O O Si Si Si O O Si Si O O O O Si Si O Si Si O Si O Si O O O O Si O Si Si O O O Si O O O O O Si O O O O O O O Si O Si O Si O O Si Si Si Si O O O O Hf O O O Hf O O O Hf O O Hf O O Hf Hf O O Hf O O O O Hf O O O O Hf Hf O Hf O Hf Hf O Hf O O O Hf O O Hf O O Hf O O O Hf Hf O Hf O O O O Hf Hf O O Hf O O O O O Hf O O O Sr Sm Sm O Sm Sr O O O O O Sr Sr O Sm O O", "tags": "100110001110111100110010000011100110110001111101011010011110000111001100121121222111221122211111122121222221211212221121221121112212211221112221111111111111111111", "positions_angstrom": [[5.648, 7.099, 9.713], [8.002, 7.991, 5.998], [7.133, 3.147, 7.368], [8.114, 6.392, 9.406], [0.93, 6.046, 10.204], [8.863, 3.274, 5.461], [6.727, 7.056, 5.611], [1.797, 2.548, 8.447], [3.557, 2.121, 12.954], [5.877, 0.896, 13.767], [2.279, 8.309, 9.238], [3.029, 1.208, 6.533], [4.39, 9.063, 14.836], [4.726, 7.387, 11.013], [7.487, 3.89, 13.68], [2.858, 8.512, 15.09], [7.755, 9.486, 5.336], [6.931, 1.698, 5.112], [5.13, 2.221, 13.174], [8.774, 9.085, 15.682], [6.109, 5.636, 7.744], [7.339, 0.576, 7.472], [-0.02, 3.487, 10.187], [2.779, 5.827, 8.349], [5.842, 5.8, 6.156], [6.678, 1.872, 8.239], [9.803, 2.257, 7.916], [6.895, 0.259, 5.913], [3.368, 9.525, 9.511], [2.133, 3.983, 11.502], [0.752, 4.661, 11.104], [10.271, 7.116, 8.129], [10.006, 3.238, 6.598], [7.316, 9.839, 15.365], [0.486, 9.275, 11.8], [5.298, 10.439, 5.915], [7.878, 3.487, 12.081], [6.858, 3.175, 10.876], [10.113, 4.796, 7.044], [2.876, 5.554, 6.749], [8.895, 7.682, 8.787], [7.256, 2.114, 9.71], [8.26, 2.828, 14.591], [2.871, 0.403, 10.122], [4.905, 5.205, 16.644], [8.726, 0.197, 11.598], [8.03, 8.326, 7.582], [6.334, 4.519, 10.112], [1.516, 6.285, 6.164], [8.885, 7.872, 14.54], [9.928, 10.018, 10.796], [4.183, 9.732, 8.081], [5.619, 2.376, 11.555], [0.881, 2.665, 5.949], [4.234, 6.1, 6.026], [9.292, 8.825, 9.839], [2.262, 7.624, 13.876], [4.282, 8.96, 10.781], [2.283, 6.718, 9.621], [3.01, 3.944, 6.556], [10.464, 6.344, 6.705], [6.355, 4.455, 5.341], [4.367, 0.51, 7.119], [0.077, 5.214, 12.468], [0.131, 0.766, 9.902], [6.579, 5.896, 9.253], [2.219, 2.569, 6.868], [7.271, 3.165, 5.756], [0.279, 2.217, 9.211], [3.365, 6.519, 10.805], [9.401, 7.14, 5.699], [5.075, 1.674, 8.021], [7.588, 7.083, 19.891], [8.934, 9.791, 23.286], [4.048, 7.105, 20.101], [4.096, 1.381, 15.591], [5.434, 8.327, 21.893], [9.042, 0.864, 19.572], [1.934, 0.55, 21.706], [1.935, 3.075, 21.895], [7.185, 0.584, 23.662], [5.083, 5.354, 19.654], [1.885, 8.489, 18.806], [-0.073, 4.395, 20.056], [7.184, 7.209, 22.183], [3.683, 5.835, 23.654], [4.502, 6.289, 17.844], [5.407, 0.069, 15.858], [1.935, 9.792, 23.288], [3.686, 8.643, 23.714], [8.932, 0.544, 21.703], [5.69, 0.206, 19.305], [7.496, 9.845, 19.275], [1.314, 2.244, 15.527], [1.937, 9.862, 15.057], [5.203, 9.447, 17.61], [8.788, 5.358, 19.598], [3.685, 0.585, 23.658], [1.935, 8.325, 21.895], [5.849, 1.4, 17.69], [5.435, 5.801, 21.701], [1.813, -0.046, 19.569], [3.684, 1.96, 22.187], [8.934, 3.07, 21.898], [5.435, 4.544, 23.283], [7.181, 3.394, 23.713], [3.683, 7.211, 22.184], [8.811, 8.391, 18.673], [7.183, 8.643, 23.71], [1.72, 3.568, 19.81], [3.854, 9.89, 19.702], [0.186, 3.392, 23.713], [10.003, 6.779, 18.762], [5.435, 9.793, 23.286], [8.936, 8.322, 21.895], [0.182, 5.833, 23.663], [8.479, 5.899, 15.951], [7.111, 1.773, 19.997], [8.938, 5.794, 21.702], [3.773, 8.206, 18.441], [1.929, 5.799, 21.704], [3.685, 3.394, 23.712], [0.342, 1.751, 20.085], [0.668, 0.515, 16.025], [0.184, 7.205, 22.188], [1.777, 4.199, 17.965], [7.123, 3.002, 18.215], [2.839, 7.763, 16.511], [0.185, 8.641, 23.714], [7.184, 5.836, 23.654], [2.975, 1.859, 19.634], [1.934, 4.543, 23.286], [7.183, 1.957, 22.188], [8.33, 4.688, 17.583], [3.589, 4.329, 20.11], [0.185, 1.957, 22.187], [5.434, 3.077, 21.892], [6.973, 4.355, 19.762], [5.308, 3.984, 17.711], [6.213, 5.768, 15.928], [5.437, 0.551, 21.706], [8.935, 4.542, 23.286], [0.182, 0.582, 23.658], [8.764, 1.898, 17.929], [5.44, 7.057, 12.345], [2.72, 10.272, 12.556], [0.148, 7.347, 13.184], [1.286, 6.282, 17.399], [9.698, 10.27, 14.757], [8.163, 0.836, 13.581], [3.565, 2.693, 10.281], [8.092, 7.743, 16.82], [1.702, 0.637, 17.717], [9.677, 9.519, 17.022], [-0.051, 5.979, 15.693], [10.186, 9.707, 19.557], [2.105, 3.969, 13.966], [6.305, 7.552, 14.292], [5.848, 3.583, 13.778], [3.17, 2.536, 17.148], [7.922, 5.397, 14.034], [3.619, 4.672, 15.845]]}, "notes_on_the_results": {"known_limit": "Where our DFT code holds a lanthanide's 4f shell in the core, it uses pslibrary's PAW files with an added f projector. That projector was set by agreement with VASP, so a repeat in VASP isn't wholly independent. "}, "run_times": ["melt and quench of 2 cells with the learned potential PET-MAD, 64 runs (162 atoms): 2,085 to 5,682 s each on 4 vCPUs (AMD EPYC, Intel Xeon).", "r²SCAN relaxation in our DFT code, 128 runs (162 atoms): 158 to 825 s each on 16 vCPUs (AMD EPYC, Intel Xeon).", "HSE06 single point in our DFT code, 4 runs (162 atoms): 717 to 1,024 s each on 16 vCPUs (Intel Xeon)."]}